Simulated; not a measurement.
{"formula": "Ca4NiZn3", "space_group": "Pmm2", "property": "orbital make-up of the electronic states", "method": {"name": "r²SCAN, with Löwdin's projections of the states", "program": "our DFT code", "known_error": "In our tests on 61 crystals, our DFT code and VASP agreed within 0.05 eV on a centre and 1 point on a share nine times in ten, but another choice of orbitals often changes a share by 10 to 60% of itself, and typically moves a centre by 0.1 eV, or by 0.3 for an early metal's d and 0.7 for a metal's p."}, "notes": ["Our DFT code projects the states on free atoms' orbitals, made orthogonal by Löwdin's method, and our own script averages over energy, so counts and shares are approximate.", "A shell's centre is the mean energy of the middle 80% of its filled states, over all its element's atoms, and its marks are the means around their 10% and 90% points. Its count includes its share of the bonds, so a formally empty shell has one too.", "In our tests against measurement (in arXiv:1505.05245 and arXiv:2007.11150), r²SCAN put the d states of Zn and Cd 1.6 to 3.2 eV too high.", "Energies are from the Fermi level, and states are counted down to −12 eV, or −17 for Zn 3d. A shell may have gaps between its marks, so its centre is a mean and needn't be a level. Weight in a distant band can pull a mark far out, and the centre too.", "Densities of states are of both spins, and are converged to about 5%, except beside narrow peaks and in dips. Those at the Fermi level are averaged over about 0.1 eV, so beside a steep edge they take in its tail.", "The empty d shell of Ca is projected on for the shares, and not for the counts.", "The d shell of Ca is wide enough to take in part of the neighbours' states, so its weight at the Fermi level can be too high."], "caution": "Some of these results are doubtful; see the notes after them.", "values": {"filled_shells": {"Ni 3d": {"electrons_per_atom": 9.2, "centre_eV": -1.41, "lower_mark_eV": -1.9, "upper_mark_eV": -0.9}, "Zn 3d": {"electrons_per_atom": 10.0, "centre_eV": -7.37, "lower_mark_eV": -7.7, "upper_mark_eV": -7.1}}, "states_at_the_fermi_level_per_eV_per_atom": 0.67, "mean_states_per_eV_per_atom_in_ranges_from_the_fermi_level": {"−1.5 to 0 eV": 0.9, "−0.3 to 0 eV": 0.62, "0 to 0.3 eV": 0.68, "0 to 1.5 eV": 0.8}, "shares_at_the_fermi_level_percent": {"Ca 3d": 44, "Ni 3d": 8, "the rest": 47}, "states_at_the_fermi_level_per_eV_per_atom_of_its_element": {"Ca 3d": 0.59, "Ni 3d": 0.44, "Zn 3d": 0.007}}, "structure": {"cell": {"a": 4.256, "b": 4.258, "c": 11.036}, "sites": [["Ca", "1a", 0, 0, 0], ["Ca", "1b", 0, 0.5, 0.3034], ["Ca", "1c", 0.5, 0, 0.5235], ["Ca", "1d", 0.5, 0.5, 0.7964], ["Ni", "1a", 0, 0, 0.7067], ["Zn", "1b", 0, 0.5, 0.604], ["Zn", "1c", 0.5, 0, 0.2187], ["Zn", "1d", 0.5, 0.5, 0.0915]], "relaxed_in": "r²SCAN", "starting_structure": "a calculated one from the Alexandria database"}, "ground_state": {"method": "r²SCAN", "program": "our DFT code", "energy_above_hull_meV_per_atom": 17, "magnetic_order": "none"}, "notes_on_the_results": {"notes": ["Within 1.5 eV of the Fermi level the density of states, per eV and atom and averaged over about 0.1 eV, is highest (2.03) at the lower end of that range. Within 1.5 eV of the Fermi level it is lowest (0.42) at −0.60 eV.", "The rest of the states lies in shells that aren't named, such as most elements' outer s, or in no orbital, as between the atoms. At the Fermi level it is so large that the named shells are a poor description. Most metals' empty p shells aren't projected on, so their neighbours' counts and shares take in part of that weight."]}, "run_times": {"this_property": ["Our DFT code, r²SCAN single point with density of states, 2 runs (8 atoms, 256 k-points, 1,536-point k-mesh for the density of states): 44 to 46 s each on 16 vCPUs (AMD EPYC).", "Of these, the runs added for the analysis of the shells (methods run: r²SCAN) used 12 vCPU-minutes.", "Of these, the runs added for the analysis of the Fermi level (methods run: r²SCAN) used 12 vCPU-minutes.", "A calculation may also rest on runs that weren't added for it."]}}